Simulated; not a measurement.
{"formula": "BaCoAm2S5", "space_group": "I4/mcm", "property": "magnetic ground state among collinear orders", "method": {"name": "r²SCAN", "program": "dft", "known_error": "On compounds of Ce, Yb and the actinides in our tests, it told rightly whether a magnet has a net moment or is an antiferromagnet in 29 of 41, and gave moments to 30 of 43 that have no magnetic order."}, "notes": ["The moments are spins alone, and a site's is that within a sphere whose radius is about 0.4 of its atom's shortest bond.", "A label such as S1 counts that element's sites, in the structure's order.", "The values with spin–orbit coupling rest on a further run, with no atom moved and the spins started along c. All the others leave it out.", "The polarisation is averaged over about 0.1 eV.", "Nearly all the compounds of Am from which the hull is built are copies of like elements' compounds, so a missing competing phase is likelier than usual.", "A partly filled 5f shell has several states in r²SCAN, and a calculation can end in one that is up to 0.1 eV per atom above the lowest, with another gap and another ranking of the magnetic orders. In our tests against measurement, r²SCAN bound trivalent americium too weakly, by about 0.8 eV for each Am atom, and tetravalent by 0.4. So it can make americium divalent where it really isn't.", "The moments on americium are the spins alone, without the orbital moment. In trivalent americium, the usual kind, the orbital moment cancels the spin, so americium may really have no moment.", "The fillings of the 5f orbitals in these states weren't compared, so some of the difference between them may not be a coupling of the spins.", "Without a U, r²SCAN can turn an insulating sulfide or selenide with moments into a metal, as r²SCAN did GaV₄S₈ in our tests, though most such metals had no gap in HSE06 either.", "r²SCAN can give a metal moments that are too large, or that the real one lacks, and can choose the wrong order."], "caution": "Some of these results are doubtful; see the notes after them.", "structure": {"cell": {"a": 7.774, "c": 13.421}, "sites": [["Ba", "4a", 0, 0, 0.25], ["Co", "4b", 0, 0.5, 0.25], ["Am", "8h", 0.1621, 0.6621, 0], ["S", "4c", 0, 0, 0], ["S", "16l", 0.1476, 0.6476, 0.3642]], "relaxed_in": "r²SCAN", "starting_structure": "a guess, made by putting other elements into another crystal's structure, with its cell estimated from like compounds, by learned potentials and a fit to DFT's volumes"}, "values": {"magnetic_order": "ferrimagnetic", "kind_of_order_is_decided_in_this_method": true, "net_moment_μB_per_formula_unit": 9.0, "magnetisation_T": 0.52, "site_moments_μB": {"Co": -2.3, "Am": 5.91, "S1": -0.2, "S2": -0.16}, "spin_polarisation_at_fermi_level_percent": 100, "whole_band_gap_of_the_insulating_spin_eV": 2.58, "with_spin_orbit": {"sizes_of_spin_moments_μB": {"Co": 2.28, "Am": 5.68, "S": 0.15}, "net_spin_moment_μB_per_formula_unit": 8.7}, "without_it_on_the_same_k_points": {"sizes_of_spin_moments_μB": {"Co": 2.3, "Am": 5.91, "S": 0.17}, "net_spin_moment_μB_per_formula_unit": 9.0}, "list_of_orders": [{"order": "the ground state's order (spins opposed in none of the Am–Am pairs at 3.63 Å, all of the Am–Co pairs at 3.85 Å, none of the Am–Am pairs at 4.10 Å, all of the Am–Co pairs at 5.00 Å, none of the Co–Co pairs at 5.49 Å and none of the Am–Am pairs at 5.80 Å)", "energy_meV_per_magnetic_atom": -30}, {"order": "spins opposed in none of the Am–Am pairs at 3.63 Å, half of the Am–Co pairs at 3.85 Å, none of the Am–Am pairs at 4.10 Å, half of the Am–Co pairs at 5.00 Å, all of the Co–Co pairs at 5.49 Å and none of the Am–Am pairs at 5.80 Å", "energy_meV_per_magnetic_atom": -20}, {"order": "spins opposed in none of the Am–Am pairs at 3.63 Å, half of the Am–Co pairs at 3.85 Å, none of the Am–Am pairs at 4.10 Å, half of the Am–Co pairs at 5.00 Å, none of the Co–Co pairs at 5.49 Å and none of the Am–Am pairs at 5.80 Å", "energy_meV_per_magnetic_atom": -9.0}, {"order": "parallel spins", "energy_meV_per_magnetic_atom": 0}, {"order": "spins opposed in none of the Am–Am pairs at 3.63 Å, half of the Am–Co pairs at 3.85 Å, half of the Am–Am pairs at 4.10 Å, all of the Am–Co pairs at 5.00 Å, half of the Co–Co pairs at 5.49 Å and all of the Am–Am pairs at 5.80 Å", "energy_meV_per_magnetic_atom": 6.0}]}, "ground_state": {"method": "r²SCAN", "program": "dft", "energy_above_hull_meV_per_atom": 25}, "notes_on_the_results": {"notes": ["By their coarse meshes of k-points, the list's energies can be several meV off.", "Spins are parallel out to 3.56 Å, and opposed in all of the Am–Co pairs at 3.80 Å and in none of the Am–Am pairs at 4.12 Å. The pairs that S bridges at over 140° are Am–S–Co at 5.01 Å (178°), all opposed; and Am–S–Am at 5.83 Å (180°), all parallel.", "This is the lowest state found from 19 collinear starts. The list's distances and energies, per Co or Am atom, are from rougher runs with fewer k-points, on the structure relaxed from parallel spins. With the two compared states relaxed and with the full k-points, this state lies 35 meV per Co or Am atom below parallel spins. The list leaves out further states, from +2.1 up.", "It is a half-metal, with its gap in the minority spin. r²SCAN puts the filled 5f levels of americium too high and the empty ones too low, which can close a gap, and then makes its magnetic order and spin polarisation unreliable."]}}